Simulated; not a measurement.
{"formula": "BaLaZnRuO6", "space_group": "P1", "property": "orbital make-up of the electronic states", "method": {"name": "r²SCAN, with Löwdin's projections of the states", "program": "our DFT code", "known_error": "In our tests on 61 crystals, our DFT code and VASP agreed within 0.05 eV on a centre and 1 point on a share nine times in ten, but another choice of orbitals often changes a share by 10 to 60% of itself, and typically moves a centre by 0.1 eV, or by 0.3 for an early metal's d and 0.7 for a metal's p."}, "notes": ["Our DFT code projects the states on free atoms' orbitals, made orthogonal by Löwdin's method, and our own script averages over energy, so counts and shares are approximate.", "A shell's centre is the mean energy of the middle 80% of its filled states, over all its element's atoms, and its marks are the means around their 10% and 90% points. Its count includes its share of the bonds, so a formally empty shell has one too.", "What a shell has below the lowest energy that is counted, as in the 2s bands of N, O and F, is left out, so its count can be short.", "In our tests against measurement (in arXiv:1505.05245 and arXiv:2007.11150), r²SCAN put the d states of Zn and Cd 1.6 to 3.2 eV too high.", "Energies are from the valence-band top, and states are counted down to −12 eV, or −17 for Ba 5p and Zn 3d. A shell may have gaps between its marks, so its centre is a mean and needn't be a level. Weight in a distant band can pull a mark far out, and the centre too.", "The shares of the highest filled and the lowest empty state are means over any states that are degenerate with them. Those within 0.3 eV can differ, since a flatter band nearby can outweigh that state.", "The rest of the states lies in shells that aren't named, such as most elements' outer s, or in no orbital, as between the atoms. Most metals' empty p shells aren't projected on, so their neighbours' counts and shares take in part of that weight.", "The empty d shell of Ba is projected on for the shares, and not for the counts.", "The d shells of Ba and La are wide enough to take in part of the neighbours' states, so their weight in the filled states can be too high.", "The f shell of La is empty in the free atom, so its count is mixed in from other states, and its weight in the filled states depends much on the projection.", "These states are calculated without spin–orbit coupling, which would split Ba 5p.", "The remaining notes are on the crystal's structure and ground state.", "r²SCAN can choose the wrong magnetic order, or give one to a crystal that really has none."], "caution": "The crystal's structure or ground state is in some doubt; see the notes after the results.", "structure": {"cell": {"a": 5.619, "b": 5.652, "c": 5.682, "alpha": 91.15, "beta": 119.58, "gamma": 119.59}, "sites": [["Ba", "1a", 0, 0, 0], ["La", "1a", 0.9838, 0.493, 0.4916], ["Zn", "1a", 0.4989, 0.2512, 0.7504], ["Ru", "1a", 0.5035, 0.7524, 0.252], ["O", "1a", 0.0211, 0.536, 0.0694], ["O", "1a", 0.4109, 0.4955, 0.9315], ["O", "1a", 0.5189, 0.4965, 0.4791], ["O", "1a", 0.5822, 1.0333, 0.5331], ["O", "1a", 0.5234, 0.0243, 0.0406], ["O", "1a", 0.9887, 0.9355, 0.4646]], "relaxed_in": "r²SCAN", "starting_structure": "a calculated one from the Materials Project"}, "values": {"filled_shells": {"Ba 5p": {"electrons_per_atom": 5.9, "centre_eV": -10.52, "lower_mark_eV": -10.8, "upper_mark_eV": -8.3}, "La 5d": {"electrons_per_atom": 1.2, "centre_eV": -3.12, "lower_mark_eV": -5.9, "upper_mark_eV": -1.0}, "La 4f": {"electrons_per_atom": 0.2, "centre_eV": -2.24, "lower_mark_eV": -4.8, "upper_mark_eV": -0.8}, "Zn 3d": {"electrons_per_atom": 9.9, "centre_eV": -5.01, "lower_mark_eV": -6.0, "upper_mark_eV": -2.7}, "Ru 4d": {"electrons_per_atom": 5.6, "centre_eV": -4.03, "lower_mark_eV": -6.2, "upper_mark_eV": -0.2}, "O 2p": {"electrons_per_atom": 5.0, "centre_eV": -2.67, "lower_mark_eV": -5.7, "upper_mark_eV": -0.8}}, "shares_within_0.3_eV_of_the_valence_band_top_percent": {"O 2p": 56, "Ru 4d": 36, "La 5d": 2, "Ba 5d": 1, "Zn 3d": 1, "La 4f": 1, "the rest": 3}, "shares_within_0.3_eV_of_the_conduction_band_bottom_percent": {"Ru 4d": 61, "O 2p": 30, "La 5d": 3, "Ba 5d": 1, "La 4f": 1, "the rest": 3}, "shares_of_the_highest_filled_state_percent": {"O 2p": 56, "Ru 4d": 38, "La 5d": 2, "Ba 5d": 1, "La 4f": 1, "the rest": 2}, "shares_of_the_lowest_empty_state_percent": {"Ru 4d": 63, "O 2p": 26, "La 5d": 4, "Ba 5d": 2, "Zn 3d": 1, "La 4f": 1, "the rest": 3}}, "ground_state": {"method": "r²SCAN", "program": "our DFT code", "energy_above_hull_meV_per_atom": 20, "magnetic_order": "antiferromagnetic"}, "repeats": [{"of": "the analysis of the shells", "report": ["Our own script projected VASP's r²SCAN states of our DFT code's structure on free atoms' orbitals, made orthogonal by Löwdin's method, so counts and shares are approximate.", "Filled states per atom, of the shells that this analysis covers, with their centre, and in brackets their mean energies around the 10% and the 90% mark: Ba 5p, 5.9 electrons at −10.52 eV (−10.77 to −8.27); La 5d, 1.1 electrons at −3.12 eV (−5.94 to −1.03); La 4f, 0.2 electrons at −2.26 eV (−4.88 to −0.78); Zn 3d, 9.9 electrons at −5.04 eV (−6.02 to −2.74); Ru 4d, 5.6 electrons at −4.02 eV (−6.19 to −0.23); O 2p, 5.0 electrons at −2.67 eV (−5.68 to −0.84).", "Energies are from the valence-band top, and states are counted down to −12 eV, or −17 for Ba 5p and Zn 3d. A shell may have gaps between its marks, and a little weight in a distant band can pull either one far out. The d shell of La is wide enough to take in part of its neighbours' states, so its count can be too high. The f shell of La is empty in the free atom, so what is counted in it is mixed in from other states, and depends much on the projection.", "The highest energy at which Ba 5p holds most of the states is −10.15 eV, and the next band begins 3.30 eV above that."]}, {"of": "the analysis of the band edges", "report": ["Our own script projected VASP's r²SCAN states of our DFT code's structure on free atoms' orbitals, made orthogonal by Löwdin's method, so counts and shares are approximate.", "States within 0.3 eV of the valence-band top: 56% O 2p, 36% Ru 4d, 2% La 5d, 1% Ba 5d, 1% Zn 3d, 1% La 4f and 3% in other orbitals. The highest filled state itself is 56% O 2p, 38% Ru 4d, 2% La 5d, 1% Ba 5d and 1% La 4f.", "States within 0.3 eV of the conduction-band bottom: 61% Ru 4d, 30% O 2p, 3% La 5d, 1% Ba 5d, 1% La 4f and 3% in other orbitals. The lowest empty state itself is 63% Ru 4d, 26% O 2p, 4% La 5d, 2% Ba 5d, 1% La 4f, 1% Zn 3d and 3% in other orbitals.", "The analysis covers only Ba 5d, La 5d, La 4f, Zn 3d, Ru 4d and O 2p, so any other shell, such as the s of Ba, La, Zn and Ru, counts among the other orbitals, however large its part."]}], "notes_on_the_results": {"notes": ["The highest energy at which Ba 5p holds most of the states is −10.14 eV, and the next band begins 3.30 eV above that.", "The remaining notes are on the crystal's structure and ground state.", "Without a U, the gap in r²SCAN of a compound with moments on an open d shell can be several times too narrow.", "The ground state leaves out spin–orbit coupling, which is strong on Ru, and can change or remove the moments, and with them the order and any gap."]}, "run_times": {"this_property": ["Our DFT code, r²SCAN single point with density of states, 2 runs (20 atoms, 100 k-points, 700-point k-mesh for the density of states, spin-polarised): 3.5 to 3.8 min each on 16 vCPUs (AMD EPYC).", "Of these, the runs added for the analysis of the shells (methods run: r²SCAN) used 56 vCPU-minutes.", "Of these, the runs added for the analysis of the band edges (methods run: r²SCAN) used 60 vCPU-minutes.", "A calculation may also rest on runs that weren't added for it."]}}